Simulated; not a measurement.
{"step": "CHCCHCCHCHO* + O* → CHCCHCCHCO* + OH*", "face": "Ru(0001)", "about": "Part of a network of reactions for the thermal atomic layer deposition of Ru on itself. The slab was cut from the crystal at rev-vdW-DF2's lattice (a = 2.711, c = 4.276 Å), and is 6.4 Å thick, with its lowest 50% of atoms held. In rev-vdW-DF2's tests of this slab with Cl, CO and an adatom, a finer k-mesh than the energies' moved an energy of adsorption by up to 0.01 eV (0.5%), a wider cell (where the site was the same) by 0.01 eV (0.6%), and more held layers by 0.07 eV (3.3%), where the percentages are of those energies' mean size.", "method": "Plane-wave PAW DFT in our DFT code. rev-vdW-DF2 made the structures and vibrations, from starts that learned potentials proposed, and r²SCAN+rVV10, optB88-vdW and RPBE are single points on those structures. optB88-vdW is close kin to rev-vdW-DF2, so their agreement shows little, and RPBE has no dispersion, so it binds large fragments too weakly. A star marks what is adsorbed. Each fragment is alone in its cell on a clean face, where a film that grows is crowded and rough. Energies are electronic, with no zero-point energy unless they say so. The slab is Ru64, with its lowest 32 atoms held, in a cell of 1.02 nm² by 22.5 Å, with a dipole correction. Its k-mesh is 2×2 shifted for structures and 3×3 shifted for energies, which are extrapolated from a Gaussian smearing of 0.2 eV. Each energy had a search for lower electronic states. rev-vdW-DF2's also tested for a magnet, and the other methods have spin only where it found one. Wavenumbers are with the slab held still, so by the reduced mass the stretch of a bond to one of its atoms is too low, by up to about half where that atom is much the lighter. Reactants and products are each at their lowest found, and apart, from runs that aren't among those timed here. Atoms count as bonded within 1.22 times the sum of their covalent radii plus 0.1 Å, and hollows of different stacking aren't told apart.", "search": "The learned potential PET-MAD began 18 scans and 40 guesses with the bonds half made, and refined the lowest, which it also tried at 24 other places. Another learned potential climbed from 32 copies of the lowest tops. DFT tried 2 of the lowest paths, and a lower one may exist. Moves between sites and conformers are taken to be faster than the step. One calculator jumped between all these structures, which is the likely cause of any warning on its trajectory's energy.", "known_errors": ["Against 15 barriers of small molecules on Ru, Rh, Ir and NiAl, derived from measurements (three are those of functionals that match molecular beams, one of them RPBE), the mean absolute error was 0.41 eV (46% of the mean size) in rev-vdW-DF2, 0.50 (55%) in r²SCAN+rVV10, 0.35 (39%) in optB88-vdW and 0.16 (18%) in RPBE. On average rev-vdW-DF2 put the 7 from the gas 0.56 eV (77%) too low, the 5 splittings on the surface 0.29 eV (31%) too low and the 3 recombinations 0.28 eV (22%) too high. In rev-vdW-DF2, 29 differences between them of over 0.2 eV (0.87 on average) were 58% off, and 86% had the right sign. So rev-vdW-DF2 missed our pass mark (0.2 eV and 25%, with differences under 50% off and 85% right in sign). RPBE met it. Trends between faces are barely tested. No measured case had a halogen, a precursor or a large ligand, or was on Mo or a silicide.", "A random 162 steps were searched again on PET-MAD alone, about three times as hard and from another seed. In rev-vdW-DF2 its top was over 0.1 eV lower (about 14% of a typical barrier) in 24, and that much higher in 11. Only 10 of the lower ones were converged saddles that lead to the products, and those were at most 0.5 eV lower.", "As a test of the program alone, VASP made r²SCAN+rVV10 single points on the same structures for 1099 steps of smaller fragments without spin. Its barriers differed from our DFT code's by a mean 0.004 eV (0.6% of their mean size), and by at most 0.03."], "outcome": "The top is a saddle that was converged on DFT's forces, with a negative curvature along its mode. DFT relaxations from its two sides gave the structures before and after it. Those could stop at 0.05 eV/Å, so either may be a shelf and no true minimum.", "top_above_the_reactants_eV": {"rev-vdW-DF2": 1.54, "r²SCAN+rVV10": 1.74, "optB88-vdW": 1.57, "RPBE": 1.51, "range": "0.23 eV, 14% of their mean size (0.20 eV without RPBE)"}, "reaction_energy_eV": {"rev-vdW-DF2": 0.27, "r²SCAN+rVV10": 0.34, "optB88-vdW": 0.26, "RPBE": 0.23, "range": "0.11 eV, 40% of their mean size (0.08 eV without RPBE)", "signs": "agree"}, "rates": {"about": "By transition-state theory, at kT/h over the highest in free energy of the top and the two sides, with no tunnelling, diffusion or count of equivalent paths. Where two fragments meet, a constant is per site, and is to be multiplied by both coverages. The adsorbate's atoms vibrate harmonically on a rigid slab, with imaginary modes and those under 50 cm⁻¹ raised to that, which understates the entropy of what is loosely bound.", "°C": [200, 300, 400], "forward": {"rev-vdW-DF2_zero_point_change_to_the_top_eV": -0.13, "rev-vdW-DF2_prefactor_over_the_top_at_300_°C_per_s": "1.4e+13", "log10_rate_constant_per_s": {"rev-vdW-DF2": [-2.0, 0.7, 2.7], "r²SCAN+rVV10": [-4.1, -1.0, 1.1], "optB88-vdW": [-2.4, 0.4, 2.4], "RPBE": [-1.7, 1.0, 2.9], "range": [2.4, 2.0, 1.8], "range_without_RPBE": [2.1, 1.7, 1.6]}}, "backward": {"rev-vdW-DF2_zero_point_change_to_the_top_eV": -0.14, "rev-vdW-DF2_prefactor_over_the_top_at_300_°C_per_s": "5.0e+12", "log10_rate_constant_per_s": {"rev-vdW-DF2": [0.7, 2.8, 4.3], "r²SCAN+rVV10": [-0.8, 1.6, 3.3], "optB88-vdW": [0.2, 2.4, 3.9], "RPBE": [0.5, 2.7, 4.2], "range": [1.5, 1.2, 1.0], "range_without_RPBE": [1.5, 1.2, 1.0]}}}, "in_rev-vdW-DF2": {"apart": {"CHCCHCCHCHO*": "C to 2 Ru (×2); C to 1 Ru (×2); C to 3 Ru (×2); H to 1 Ru; O to 1 Ru", "O*": "O to 3 Ru", "CHCCHCCHCO*": "C to 2 Ru (×2); C to 1 Ru (×2); C to 3 Ru (×2); O to 1 Ru", "OH*": "O to 3 Ru"}, "along_the_path": {"before": {"eV_against_the_top_on_the_structures_mesh": -0.77, "parting_C9–H10_Å": 1.12, "forming_H10–O12_Å": 2.29, "bonded": "C to 3 Ru (×3); C to 1 Ru (×3); O to 1 Ru; O to 3 Ru"}, "top": {"eV_against_the_top_on_the_structures_mesh": 0.0, "parting_C9–H10_Å": 1.54, "forming_H10–O12_Å": 1.41, "bonded": "C to 3 Ru (×4); C to 1 Ru (×2); H to 1 Ru; O to 1 Ru; O to 3 Ru"}, "after": {"eV_against_the_top_on_the_structures_mesh": -1.17, "parting_C9–H10_Å": 3.02, "forming_H10–O12_Å": 0.97, "bonded": "C to 2 Ru (×2); C to 1 Ru (×2); C to 3 Ru (×2); O to 1 Ru; O to 3 Ru"}}, "at_the_top": {"bonds_to_the_slab_Å": {"C1–Ru(s)": [2.08, 2.26, 2.5], "C3–Ru(s)": [2.04, 2.22, 2.53], "C4–Ru(s)": [2.24], "C6–Ru(s)": [2.08, 2.42, 2.43], "C7–Ru(s)": [2.23], "C9–Ru(s)": [2.17, 2.32, 2.5], "H10–Ru(s)": [1.79], "O11–Ru(s)": [2.12], "O12–Ru(s)": [2.1, 2.11, 2.17]}, "own_bonds_Å": {"C1–C3": 1.39, "C3–C4": 1.42, "C4–C6": 1.45, "C6–C7": 1.45, "C7–C9": 1.44, "C9–O11": 1.31}, "bader_charge_e": -2.01, "bader_charges_e": {"C1": -0.32, "C3": -0.31, "C4": -0.06, "C6": -0.24, "C7": -0.1, "C9": 0.41, "O11": -1.03, "O12": -0.88}, "work_function_eV": {"clean": 5.3, "with_it": 4.86}, "d_band_centre_of_the_bonded_atoms_when_clean_eV": -1.46, "largest_move_of_a_slab_atom_Å": 0.1, "wavenumbers_cm-1": "1502i 131 195 231 246 252 264 293 323 370 383 403 411 443 462 478 507 565 615 715 801 827 856 931 986 1062 1098 1121 1222 1290 1340 1474 1501 3004 3006 3029", "structure_Å": "C1 0.00 0.00 1.67; H2 -0.05 -0.64 2.56; C3 0.55 1.27 1.62; C4 0.73 2.55 2.21; H5 0.09 2.89 3.04; C6 1.80 3.39 1.70; C7 1.92 4.75 2.19; H8 1.24 5.14 2.96; C9 2.97 5.62 1.73; H10 4.33 4.90 1.80; O11 3.03 6.89 2.08; O12 5.58 4.31 1.50; Ru(s) 0.16 -1.87 0.01; Ru(s) -1.23 0.41 0.04; Ru(s) 1.55 0.40 0.07; Ru(s) 0.11 2.80 0.07; Ru(s) 2.86 2.75 0.03; Ru(s) 1.47 5.13 0.03; Ru(s) 4.21 5.11 0.03; Ru(s) 2.85 7.47 0.05; Ru(s) 6.89 5.10 0.04; Ru(s) 5.57 2.80 0.05"}}, "run_times": ["a search for a fragment's poses with the learned potential PET-MAD (75 atoms): 494 s on 16 vCPUs (AMD EPYC).", "a search for a step's saddles with the learned potential PET-MAD (76 atoms): 1,423 s on 16 vCPUs (AMD EPYC).", "rev-vdW-DF2 search for a saddle and its ends in our DFT code, with the learned potential PET-MAD choosing the steps (76 atoms): 727 s on 16 vCPUs (AMD EPYC).", "rev-vdW-DF2 relaxation of a slab in our DFT code (64 atoms): 29 s on 16 vCPUs (AMD EPYC).", "rev-vdW-DF2 single point on a slab in our DFT code, with a search for lower electronic states, 3 runs (64 to 76 atoms): 16 to 318 s each on 16 vCPUs (AMD EPYC).", "r²SCAN+rVV10 single point on a slab in our DFT code, with a search for lower electronic states, 2 runs (64 to 76 atoms): 130 to 203 s each on 16 vCPUs (AMD EPYC).", "optB88-vdW single point on a slab in our DFT code, with a search for lower electronic states, 2 runs (64 to 76 atoms): 32 to 67 s each on 16 vCPUs (AMD EPYC).", "RPBE single point on a slab in our DFT code, with a search for lower electronic states, 2 runs (64 to 76 atoms): 24 to 60 s each on 16 vCPUs (AMD EPYC).", "searches for saddles and their ends with a learned potential, and not DFT (76 atoms): 13 s on one shared H100.", "rev-vdW-DF2 force constants of an adsorbate by finite differences in our DFT code, 2 runs (76 atoms): 657 to 687 s each on 16 vCPUs (AMD EPYC)."]}